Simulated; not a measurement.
{"formula": "La2Rh3PdAs4", "space_group": "P-4m2", "property": "magnetic moments under pressure", "method": {"name": "r²SCAN, from cells of slightly less and more volume with the shape and atoms relaxed, at 0 K", "program": "dft", "known_error": "In our tests of r²SCAN on three strongly magnetic metals, the net moment's fall with pressure was within 12% of the measured one in two of them, but three times too small in YFe₂, and in 29 crystals whose d ln m/d ln V was 1 or more, another meta-GGA found no magnetic order in half, and typically differed by a factor of two in the rest."}, "caution": "The crystal's structure or ground state is in some doubt; see the notes after the results.", "structure": {"cell": {"a": 4.389, "c": 9.805}, "sites": [["La", "2g", 0, 0.5, 0.2542], ["Rh", "1a", 0, 0, 0], ["Rh", "2g", 0, 0.5, 0.6127], ["Pd", "1b", 0.5, 0.5, 0], ["As", "1c", 0.5, 0.5, 0.5], ["As", "1d", 0, 0, 0.5], ["As", "2g", 0, 0.5, 0.8636]], "relaxed_in": "r²SCAN", "starting_structure": "a calculated one from the Alexandria database"}, "values": {"log_moment_slope_with_log_volume": null, "hydrostatic_bulk_modulus_GPa": 135}, "ground_state": {"method": "r²SCAN", "program": "dft", "energy_above_hull_meV_per_atom": 18, "magnetic_order": "ferromagnetic", "kind_of_order_is_decided_in_this_method": false}, "notes_on_the_results": {"notes": ["With 2% less and more volume (steps of 0.02 in ln V), and the shape and atoms relaxed, in the same magnetic order, the pressure changes by +2.83 and −2.57 GPa, which is a bulk modulus of 135 GPa. Each 1% of volume changes a by 0.38% and c by 0.25%.", "The moments are too weak for a slope, at 0.024 μB per atom. From the squeezed cell to the stretched one, the integral of the spin density's size is 0.022, 0.024 and 0.025 μB per atom.", "The remaining notes are on the crystal's structure and ground state.", "The magnetic order is undecided, since the lowest states are too close to rank with confidence. DFT often gives a metal weak moments that the real one lacks, so this one's may not be real."]}, "run_times": {"this_property": ["r²SCAN relaxation in a fixed cell, 5 runs (10 atoms, 486 k-points, spin-polarised): from 34 s (2 steps) to 2.2 min (4 steps) on 16 vCPUs (Intel Xeon), summing to 7.2 min."]}}